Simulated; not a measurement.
{"formula": "Ag2BeSnSe4", "space_group": "I-42m", "property": "electronic permittivity and Born charges", "method": {"name": "HSE06 perturbation theory, with the ions held, on the structure from r²SCAN+rVV10", "program": "dft", "known_error": "In our tests of HSE06 on 19 crystals without moments, the electronic permittivity was typically 2% from the measured one, and at worst 35% too low."}, "notes": ["The structure's stability wasn't tested in HSE06.", "The remaining notes are on the crystal's structure and ground state.", "The ground state's two gaps alone don't show whether spin–orbit coupling has inverted the bands.", "r²SCAN+rVV10 puts Cu's and Ag's filled d levels too high, so such a compound's gap is typically 0.6 to 1.1 eV too narrow, and can close."], "caution": "Some of these results are doubtful; see the notes after them.", "structure": {"cell": {"a": 5.52, "c": 12.643}, "sites": [["Ag", "4d", 0, 0.5, 0.25], ["Be", "2a", 0, 0, 0], ["Sn", "2b", 0, 0, 0.5], ["Se", "8i", 0.2254, 0.2254, 0.1116]], "relaxed_in": "r²SCAN+rVV10", "starting_structure": "a calculated one, made by putting other elements into a structure from the Materials Project or the Crystallography Open Database and relaxing it with the learned potential PET-OMat"}, "values": {"electronic_permittivity": null, "refractive_index": null, "principal_refractive_indices": null, "birefringence": null, "reflectance_below_the_gap": null, "electronic_polarisability_Å3_per_formula_unit": null, "electronic_permittivity_tensor": null, "born_charges_e": null}, "ground_state": {"method": "r²SCAN+rVV10", "program": "dft", "energy_above_hull_meV_per_atom": 54, "magnetic_order": "none"}, "notes_on_the_results": {"notes": ["The numbers that follow are only as calculated, and are too unsure to count as results. The response to a field didn't converge with the k-points of our usual mesh, and no finer one was run.", "Electronic permittivity ε∞, with the ions held: 7.18 in the plane of a and b and 7.11 along c, with a mean of 7.15. Well below the gap and above the vibrations, the mean gives a refractive index of 2.675, and the birefringence is 0.013, with the lower index for a field along c.", "Born charges in e, as means over directions: Ag +1.19 (principal values +1.07, +1.07 and +1.42), Be +1.72 (principal values +1.30, +1.93 and +1.93), Sn +3.01 (principal values +2.50, +3.26 and +3.26), Se −1.78 (principal values −2.44, −1.66 and −1.23).", "Where the gap without exact exchange is narrow or closed, as it is here, HSE06's electronic permittivity can be far off.", "Spin–orbit coupling may invert the bands, and these values, which leave it out, could then be far off."]}, "run_times": {"this_property": ["HSE06 single point (8 atoms, 75 k-points): 26 s on 16 vCPUs (AMD EPYC).", "HSE06 DFPT permittivity and Born charges with their ground state (8 atoms, 75 k-points): 14 min on 32 vCPUs (AMD EPYC).", "Together these used 7.7 vCPU-hours."]}}